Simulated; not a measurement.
{"formula": "Ba2YBi2", "space_group": "Ibam", "property": "electric field gradients and quadrupole couplings", "method": {"name": "r²SCAN+rVV10", "program": "dft", "known_error": "In our tests on 74 crystals, none a known magnet or with a U, 83 quadrupole couplings lay typically 10% from the measured ones, but small ones can be far off, and in four salts with nearly degenerate d orbitals Fe's Mössbauer splittings were mostly 1.6 to 3 times too large."}, "notes": ["The gradients are for atoms at rest. Vzz is the tensor's principal value of largest size. A coupling is the size of eQVzz/h, for the isotope's tabulated quadrupole moment Q (Stone, IAEA, INDC(NDS)-0833, 2021, and for Bi arXiv:2503.19488). The gradients are calculated with harder PAW data than usual, which can change the gradients at elements other than Bi by about a tenth.", "Spin–orbit coupling is left out, which can move the gradients at and beside Bi. In our tests it moved some heavy elements' by next to nothing, and Bi's in Bi₂Se₃ by over half.", "The gradients are those of the magnetic state, whose order, uneven filling of the orbitals or slight distortion can give a site a gradient or an asymmetry that the structure's symmetry forbids. Where it makes a site's atoms differ, the largest is given. An NQR line leaves out the hyperfine field of that order, which would split it.", "The remaining notes are on the crystal's structure and ground state.", "r²SCAN+rVV10 can give a metal moments that are too large, or that the real one lacks, and can choose the wrong order."], "caution": "Some of these results are doubtful; see the notes after them.", "structure": {"cell": {"a": 8.323, "b": 14.3, "c": 7.157}, "sites": [["Ba", "8j", 0.1609, 0.3543, 0], ["Y", "4a", 0, 0, 0.25], ["Bi", "8j", 0.2378, 0.1124, 0]], "relaxed_in": "r²SCAN+rVV10", "starting_structure": "a calculated one from the Alexandria database"}, "values": {"sites": {"Ba": {"Vzz_1e21_V_per_m2": -4.76, "asymmetry": 0.92, "isotope": "137Ba", "quadrupole_coupling_size_MHz": 27.1, "highest_NQR_line_MHz": 15.4}, "Y": {"Vzz_1e21_V_per_m2": -7.28, "asymmetry": 0.79}, "Bi": {"Vzz_1e21_V_per_m2": 17.2, "asymmetry": 0.23, "Vzz_axis": "at 83° to its shortest bond (to Y)", "isotope": "209Bi", "quadrupole_coupling_size_MHz": 175, "highest_NQR_line_MHz": 29.1}}}, "ground_state": {"method": "r²SCAN+rVV10", "program": "dft", "energy_above_hull_meV_per_atom": 107, "magnetic_order": "antiferromagnetic", "kind_of_order_is_decided_in_this_method": false}, "notes_on_the_results": {"notes": ["By Löwdin's projections, Bi's p orbital along the axis of Vzz holds 1.31 electrons, and the two across it 1.33 each on average. These counts move charge from anions to cations, so they compare only between sites with like neighbours, and to about 0.03 electron. In our tests an imbalance of under 0.2 electron followed the gradient poorly.", "At Ba and Y, a coarser mesh of k-points may change the gradient by up to a quarter, or by 0.04 × 10²¹ V/m² where it is small.", "Where the asymmetry is near 1, Vzz's sign and axis say little.", "The remaining notes are on the crystal's structure and ground state.", "The magnetic order is undecided, since the lowest states are too close to rank with confidence."]}, "run_times": {"this_property": ["r²SCAN+rVV10 single point with electric field gradients (20 atoms, 252 k-points, spin-polarised, 800 eV cutoff): 3.8 min on 32 vCPUs (Intel Xeon).", "r²SCAN+rVV10 single point with electric field gradients (20 atoms, 108 k-points, spin-polarised, 800 eV cutoff): 6.7 min on 16 vCPUs (Intel Xeon).", "r²SCAN+rVV10 single point (20 atoms, 120 k-points, spin-polarised): 3.1 min on 16 vCPUs (Intel Xeon).", "Together these used 4.6 vCPU-hours."]}}